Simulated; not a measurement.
{"formula": "Ca5LaIn4", "space_group": "P4/mmm", "property": "relaxed structure and formation energy", "method": {"name": "r²SCAN", "program": "dft", "known_error": "On alloys and other crystals with few anions or none in our tests, it missed measured formation enthalpies by 0.05 eV per atom and volumes by 1.5% on average. Its competing phases and elements may have used any of our builds. Put on one zero, their energies agreed within 0.13 meV per atom in nine of ten, but about one magnetic run in fifty ended in another state."}, "notes": ["A learned potential took the relaxation's first steps, and DFT finished it. No distortion of lower symmetry was looked for, except any that an order of spins or orbitals brings, so the crystal may be unstable against one.", "The hull is built from a list of measured and predicted phases of these elements, in the same method. Most of those were relaxed by a learned potential and then loosely by DFT, which in a few left the potential's cell as it was.", "The states at the Fermi level are averaged over about 0.1 eV.", "A label such as Ca1 counts that element's sites, in the structure's order.", "The formation energy is relative to fcc Ca, double hcp La and tetragonal In.", "Our list of phases has no other structure of this formula, so none was compared."], "caution": "Some of these results are doubtful; see the notes after them.", "structure": {"cell": {"a": 3.765, "c": 21.775}, "sites": [["Ca", "1a", 0, 0, 0], ["Ca", "2g", 0, 0, 0.1823], ["Ca", "2g", 0, 0, 0.3637], ["La", "1d", 0.5, 0.5, 0.5], ["In", "2h", 0.5, 0.5, 0.0916], ["In", "2h", 0.5, 0.5, 0.2748]], "relaxed_in": "r²SCAN", "before_relaxation": {"source": "a calculated one from the Alexandria database", "space_group": "P4/mmm", "cell": {"a": 3.868, "c": 20.588}, "sites": [["Ca", "1a", 0, 0, 0], ["Ca", "2g", 0, 0, 0.1842], ["Ca", "2g", 0, 0, 0.3686], ["La", "1d", 0.5, 0.5, 0.5], ["In", "2h", 0.5, 0.5, 0.0917], ["In", "2h", 0.5, 0.5, 0.279]]}}, "values": {"formation_energy_eV_per_atom": -0.442, "energy_above_hull_meV_per_atom": 103, "cohesive_energy_eV_per_atom": 2.84, "band_gap_eV": 0.0, "states_at_fermi_level_per_eV_per_atom": 0.68, "unenhanced_sommerfeld_coefficient_mJ_per_K2_per_mol_of_atoms": 1.6, "density_g_per_cm3": 4.3, "volume_Å3_per_atom": 30.87, "magnetic_order": "antiferromagnetic", "kind_of_order_is_decided_in_this_method": false, "net_moment_μB_per_formula_unit": 0.0, "dimensions_of_bonding": 3, "is_polar": false, "nearest_neighbours_Å": {"Ca–In": 3.29, "La–La": 3.77}, "neighbours": {"Ca1": "8 In at 3.33 Å and 4 Ca at 3.77 Å", "Ca2": "8 In (4 at 3.32 and 4 at 3.34 Å) and 4 Ca at 3.77 Å", "Ca3": "4 In at 3.29 Å, 5 Ca (4 at 3.77 and 1 at 3.95 Å) and 4 La at 3.99 Å", "La": "4 La at 3.77 Å and 8 Ca at 3.99 Å [cuboctahedron]", "In1": "8 Ca (4 at 3.32 and 4 at 3.33 Å)", "In2": "8 Ca (4 at 3.29 and 4 at 3.34 Å)"}, "shortest_distances_of_other_pairs_Å": {"In–In": 3.77}, "lowest_mixture_of_other_formulas": [{"formula": "CaIn", "space_group": "I4/mmm", "share_of_atoms": 0.4, "formation_energy_eV_per_atom": -0.586, "structure_is_from": "the Materials Project"}, {"formula": "Ca2In", "space_group": "Pnma", "share_of_atoms": 0.3, "formation_energy_eV_per_atom": -0.468, "structure_is_from": "the Materials Project"}, {"formula": "CaLaIn", "space_group": "P6_3/mmc", "share_of_atoms": 0.3, "formation_energy_eV_per_atom": -0.569, "structure_is_from": "OQMD"}], "energy_above_that_mixture_meV_per_atom": 103}, "notes_on_the_results": {"notes": ["The magnetic order is undecided, since the lowest states are too close to rank with confidence. DFT often gives a metal weak moments that the real one lacks, so this one's may not be real."]}, "run_times": {"relaxation_and_ground_state": ["The learned potential PET-MAD, first guess at the structure, which DFT may not use (10 atoms): 11 s on 4 vCPUs (Intel Xeon).", "r²SCAN single point, 8 runs: from 8 s (10 atoms, 98 k-points, light settings) to 30 s (20 atoms, 49 k-points, spin-polarised, light settings) on 4 vCPUs (AMD EPYC), summing to 2.7 min.", "r²SCAN single point, 8 runs (spin-polarised): from 9 s (20 atoms, 50 k-points, light settings) to 64 s (40 atoms, 50 k-points, light settings) on 16 vCPUs (AMD EPYC), summing to 3.3 min.", "r²SCAN relaxation, 2 runs (10 atoms, 128 k-points, spin-polarised, 5 steps): 20 to 22 s each on 16 vCPUs (AMD EPYC).", "r²SCAN single point with band energies (20 atoms, 196 k-points, bands at 65 k-points, spin-polarised): 62 s on 16 vCPUs (AMD EPYC).", "Together these used 93 vCPU-minutes."]}}